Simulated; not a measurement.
{"material": "GaN with Ca on 8.33% of the cation sites and Ta on 4.17% of the cation sites, stress-free", "series": ["GaN with 4 X on cation sites and 2 Ta on cation sites, in a cell of 48 formula units, stress-free: the element X changes", "GaN with 4 Ca on cation sites and 2 X on cation sites, in a cell of 48 formula units, stress-free: the element X changes", "GaN with 2n Ca on cation sites and n Ta on cation sites, in a cell of 48 formula units, stress-free: the number n changes"], "method": "Plane-wave PAW DFT in our DFT code, with static nuclei, in a neutral periodic cell of 48 formula units, Ga42Ca4Ta2N48. Structures were searched with the learned potential PET-MAD, which also proposed the steps, and relaxed on r²SCAN+rVV10's forces at the k-point (¼, ¼, ¼). Values in r²SCAN, PBEsol and LDA are each relaxed again in that functional, on its own lattice, and HSE06's are single points on the r²SCAN+rVV10 structures. Energies, gaps and charges are taken on four k-points that include Γ, after a search for lower electronic states, which also tries spin in the main method, and in the others if the gap is narrow. A gap is between the last filled and the first empty level there, a defect's included. The smooth cutoff is centred at 570 eV, or 510 eV in HSE06. The cell's size and c/a are free, and it keeps its hexagonal or cubic shape. The cations are in one fixed quasi-random arrangement. Coordinations are Hoppe's effective ones, with their weighted bond lengths. The layered structure is the wurtzite's own cell, relaxed with each column's mean buckling held at zero, so it needn't be a minimum. Rock salt and zinc blende have a quasi-random arrangement of their own. Two cells' levels are lined up by the mean electrostatic potential at their N atoms. There is no vibrational, surface or interface energy.", "known_errors": ["The checks against measurements give mean differences, for r²SCAN+rVV10 unless another method is named. Our marks were set beforehand. A value's is in brackets, and changes between compositions or stresses have to be within 50% of their size, with 80% going the right way.", "The lattice constant a, against AlScN and GaScN films: 0.8% off on 13 values (mark 1%); the changes are 31% off; 9 of 9 go the right way. This met our marks.", "The ratio c/a, against AlScN, AlBN, GaScN and ZnMgO films: 0.9% off on 20 values (mark 1.5%); the changes are 33% off; 12 of 12 go the right way. This met our marks.", "The HSE06 gap, against AlScN, AlBN, AlYN and ZnMgO films: 12% off on 13 values (mark 10%); the changes are 39% off; 7 of 8 go the right way. This missed our marks.", "The dopant's share past which rock salt is lower than wurtzite, against where it first appears in films: 33% off on 4 values (mark 25%). This missed our marks. It's 49% against 35 to 40% in AlScN, 37% against 58% in ZnMgO, and 19% against 30% in AlCrN.", "Other dopants weren't checked, nor the effects of vacancies or strain.", "VASP's r²SCAN+rVV10 differs by 1% on 7 energies (of 339 meV per formula unit on average).", "In undoped crystals, on 33 energies (of 350 meV per formula unit on average), the differences from the RPA are 3% for r²SCAN+rVV10, 5% for r²SCAN, 9% for PBEsol, 6% for LDA and 4% for HSE06.", "A doped cell's stress-free phases are searched twice, the second time harder. So a lower form may remain.", "Another quasi-random arrangement of the dopants changed 36 energies between phases by 5% on average, and 27 meV per formula unit at most."], "doubts": ["Some of these results are doubtful; see the notes after them."], "energy_over_the_wurtzite_phase_meV_per_formula_unit": {"layered hexagonal (held flat)": {"r²SCAN+rVV10": 374.5, "r²SCAN": 382.7, "PBEsol": 351.9, "LDA": 362.9, "HSE06": 379.8, "methods_agree_on_the_sign": "yes"}, "rock salt": {"r²SCAN+rVV10": 680.1, "PBEsol": 643.7, "LDA": 652.3, "HSE06": 747.3, "methods_agree_on_the_sign": "yes among these, but there is no value in r²SCAN"}, "zinc blende": {"r²SCAN+rVV10": 66.3, "r²SCAN": 66.3, "PBEsol": 61.2, "LDA": 62.2, "HSE06": 71.7, "methods_agree_on_the_sign": "yes"}}, "lowest_of_these": {"r²SCAN+rVV10": "wurtzite", "r²SCAN": "wurtzite", "PBEsol": "wurtzite", "LDA": "wurtzite", "HSE06": "wurtzite"}, "changes": {"from": "GaN, stress-free", "the layered hexagonal (held flat) phase's energy over the wurtzite phase's, in meV per formula unit": {"r²SCAN+rVV10": -115.7, "r²SCAN": -112.7, "PBEsol": -116.2, "LDA": -124.1, "HSE06": -109.9, "methods_agree_on_the_sign": "yes"}, "the rock salt phase's energy over the wurtzite phase's, in meV per formula unit": {"r²SCAN+rVV10": -211.2, "PBEsol": -216.8, "LDA": -228.3, "HSE06": -207.8, "methods_agree_on_the_sign": "yes among these, but there is no value in r²SCAN"}, "the zinc blende phase's energy over the wurtzite phase's, in meV per formula unit": {"r²SCAN+rVV10": 52.6, "r²SCAN": 52.3, "PBEsol": 49.6, "LDA": 51.4, "HSE06": 52.8, "methods_agree_on_the_sign": "yes"}, "the wurtzite phase's gap, in eV": {"r²SCAN+rVV10": -0.46, "r²SCAN": -0.45, "PBEsol": -0.41, "LDA": -0.46, "HSE06": -0.45, "methods_agree_on_the_sign": "yes"}, "the wurtzite phase's last filled and first empty levels, in eV": {"HSE06": [0.2, -0.25]}}, "phases": {"wurtzite": {"search": "PET-MAD relaxed 51 starts, of which 51 kept this phase, and r²SCAN+rVV10 refined 2.", "r²SCAN+rVV10": {"a_A": 3.24, "c_A": 5.221, "c_over_a": 1.611, "mean_u": 0.3791, "least_and_most_buckling_of_a_column_A": [0.47, 0.7], "volume_per_cation_site_A3": 23.73, "by_element": {"Ga": {"coordination": 3.9, "bond_A": 1.951, "bader_charge_e": 1.65}, "Ca": {"coordination": 4.0, "bond_A": 2.251, "bader_charge_e": 1.45}, "Ta": {"coordination": 3.9, "bond_A": 1.941, "bader_charge_e": 2.49}, "N": {"coordination": 3.8, "bond_A": 1.958, "bader_charge_e": -1.67}}}, "r²SCAN": {"a_A": 3.247, "c_A": 5.233}, "PBEsol": {"a_A": 3.244, "c_A": 5.23}, "LDA": {"a_A": 3.213, "c_A": 5.183}, "gap_eV": {"r²SCAN+rVV10": 1.91, "r²SCAN": 1.91, "PBEsol": 1.48, "LDA": 1.67, "HSE06": 2.81}}, "layered hexagonal (held flat)": {"r²SCAN+rVV10": {"a_A": 3.375, "c_A": 4.674, "c_over_a": 1.385, "mean_u": 0.5, "least_and_most_buckling_of_a_column_A": [0.0, 0.0], "volume_per_cation_site_A3": 23.06, "by_element": {"Ga": {"coordination": 3.7, "bond_A": 1.961, "bader_charge_e": 1.69}, "Ca": {"coordination": 4.7, "bond_A": 2.273, "bader_charge_e": 1.43}, "Ta": {"coordination": 4.1, "bond_A": 1.979, "bader_charge_e": 2.54}, "N": {"coordination": 3.6, "bond_A": 1.97, "bader_charge_e": -1.7}}}, "r²SCAN": {"a_A": 3.376, "c_A": 4.716}, "PBEsol": {"a_A": 3.381, "c_A": 4.68}, "LDA": {"a_A": 3.352, "c_A": 4.63}, "gap_eV": {"r²SCAN+rVV10": 1.72, "r²SCAN": 1.69, "PBEsol": 1.27, "LDA": 1.5, "HSE06": 2.51}, "last_filled_and_first_empty_levels'_shifts_from_the_wurtzite_phase_eV": {"HSE06": [0.3, 0.0]}}, "rock salt": {"search": "PET-MAD relaxed 51 starts, of which 51 kept this phase, and r²SCAN+rVV10 refined 2.", "r²SCAN+rVV10": {"a_A": 4.288, "volume_per_cation_site_A3": 19.71, "by_element": {"Ga": {"coordination": 5.7, "bond_A": 2.112, "bader_charge_e": 1.72}, "Ta": {"coordination": 5.8, "bond_A": 2.095, "bader_charge_e": 2.67}, "Ca": {"coordination": 6.0, "bond_A": 2.309, "bader_charge_e": 1.43}, "N": {"coordination": 5.6, "bond_A": 2.12, "bader_charge_e": -1.73}}}, "PBEsol": {"a_A": 4.297}, "LDA": {"a_A": 4.256}, "gap_eV": {"r²SCAN+rVV10": 1.54, "PBEsol": 1.04, "LDA": 1.09, "HSE06": 2.25}, "last_filled_and_first_empty_levels'_shifts_from_the_wurtzite_phase_eV": {"HSE06": [-0.09, -0.66]}}, "zinc blende": {"search": "PET-MAD relaxed 51 starts, of which 51 kept this phase, and r²SCAN+rVV10 refined 2.", "r²SCAN+rVV10": {"a_A": 4.566, "volume_per_cation_site_A3": 23.8, "by_element": {"Ga": {"coordination": 3.9, "bond_A": 1.951, "bader_charge_e": 1.64}, "Ta": {"coordination": 4.0, "bond_A": 1.948, "bader_charge_e": 2.49}, "Ca": {"coordination": 4.0, "bond_A": 2.242, "bader_charge_e": 1.44}, "N": {"coordination": 3.8, "bond_A": 1.958, "bader_charge_e": -1.66}}}, "r²SCAN": {"a_A": 4.576}, "PBEsol": {"a_A": 4.573}, "LDA": {"a_A": 4.53}, "gap_eV": {"r²SCAN+rVV10": 1.41, "r²SCAN": 1.41, "PBEsol": 1.01, "LDA": 1.19, "HSE06": 2.26}, "last_filled_and_first_empty_levels'_shifts_from_the_wurtzite_phase_eV": {"HSE06": [0.33, -0.22]}}}, "r²SCAN+rVV10_structure_of_the_wurtzite_phase": {"cell_A": [[9.72, 0.0, 0.0], [0.0, 11.223, 0.0], [0.0, 0.0, 10.442]], "fractional_positions": {"Ga": "0.9992 0.0024 0.0014; 0.1656 0.2486 0.9990; 0.0005 0.1616 0.2496; 0.1599 0.4143 0.2486; 0.9970 0.9992 0.4995; 0.1608 0.2520 0.4957; 0.0005 0.1672 0.7487; 0.1591 0.4135 0.7552; 0.0026 0.5022 0.9983; 0.1598 0.7536 0.0045; 0.0086 0.6657 0.2522; 0.1651 0.9175 0.2510; 0.9945 0.4966 0.5054; 0.1605 0.7549 0.4945; 0.9949 0.6644 0.7498; 0.1617 0.9221 0.7570; 0.3327 0.0020 0.0013; 0.5022 0.2487 0.0030; 0.3319 0.1740 0.2474; 0.5017 0.4108 0.2531; 0.5067 0.2446 0.4937; 0.3332 0.1606 0.7519; 0.3327 0.4946 0.0124; 0.5020 0.7539 0.9983; 0.3277 0.6700 0.2525; 0.5009 0.9225 0.2504; 0.5011 0.7560 0.4974; 0.5020 0.9226 0.7545; 0.6686 0.0011 0.0002; 0.8334 0.2437 0.9972; 0.6700 0.1597 0.2494; 0.6737 0.9975 0.4999; 0.8339 0.2478 0.5032; 0.6665 0.1597 0.7473; 0.8344 0.4159 0.7506; 0.6644 0.5008 0.9950; 0.8361 0.7529 0.9958; 0.8364 0.9222 0.2517; 0.6757 0.4946 0.5078; 0.8393 0.7524 0.5011; 0.6749 0.6691 0.7503; 0.8365 0.9178 0.7510", "Ca": "0.3355 0.0067 0.4958; 0.4970 0.4074 0.7452; 0.3294 0.4948 0.4824; 0.8364 0.4101 0.2478", "Ta": "0.3281 0.6754 0.7524; 0.6646 0.6742 0.2497", "N": "0.0018 0.9966 0.1870; 0.1628 0.2492 0.1842; 0.9975 0.1621 0.4391; 0.1349 0.4071 0.4288; 0.9996 0.0012 0.6894; 0.1682 0.2502 0.6884; 0.0020 0.1655 0.9352; 0.1682 0.4159 0.9415; 0.0196 0.5136 0.1778; 0.1679 0.7533 0.1882; 0.9981 0.6631 0.4406; 0.1448 0.9108 0.4323; 0.0006 0.4999 0.6955; 0.1594 0.7544 0.6905; 0.9993 0.6692 0.9365; 0.1643 0.9169 0.9447; 0.3333 0.0025 0.1927; 0.5057 0.2469 0.1890; 0.3315 0.1964 0.4267; 0.5294 0.4066 0.4354; 0.3302 0.9932 0.7122; 0.4994 0.2189 0.6763; 0.3340 0.1681 0.9418; 0.4984 0.4170 0.9607; 0.3339 0.4998 0.2029; 0.4957 0.7532 0.1864; 0.3327 0.6912 0.4356; 0.5260 0.9092 0.4305; 0.3082 0.5195 0.7018; 0.5030 0.7501 0.6890; 0.3316 0.6675 0.9428; 0.5012 0.9171 0.9428; 0.6676 0.9943 0.1860; 0.8344 0.2228 0.1783; 0.6732 0.1598 0.4368; 0.8346 0.4127 0.4617; 0.6707 0.9932 0.6894; 0.8322 0.2474 0.6934; 0.6649 0.1646 0.9354; 0.8329 0.4160 0.9444; 0.6484 0.5190 0.1845; 0.8359 0.7506 0.1881; 0.6693 0.6644 0.4372; 0.8353 0.9141 0.4382; 0.6838 0.5118 0.6909; 0.8366 0.7536 0.6883; 0.6674 0.6704 0.9399; 0.8345 0.9176 0.9392"}}, "notes_on_the_results": {"doubts": ["In r²SCAN, the rock salt phase distorted past our own limit of 0.40 Å rms. It ended 0.80 Å rms from that lattice's sites."]}, "run_times": ["one phase's search with PET-MAD, and its r²SCAN+rVV10 relaxations in our DFT code, 6 runs (96 atoms): 143 to 246 s each on 8 vCPUs (AMD EPYC, Intel Xeon).", "one route's r²SCAN+rVV10 relaxations and elastic bands in our DFT code, with starts and steps from PET-MAD (96 atoms): 1,134 s on 8 vCPUs (Intel Xeon).", "r²SCAN+rVV10 single points in our DFT code, with a search for lower electronic states and Bader charges (96 atoms): 1,104 s on 8 vCPUs (Intel Xeon).", "the phases, bands and saddle relaxed again in r²SCAN, in our DFT code, with steps from PET-MAD (96 atoms): 1,835 s on 8 vCPUs (Intel Xeon).", "r²SCAN single points in our DFT code, with a search for lower electronic states (96 atoms): 262 s on 8 vCPUs (AMD EPYC).", "the phases, bands and saddle relaxed again in PBEsol, in our DFT code, with steps from PET-MAD (96 atoms): 450 s on 8 vCPUs (AMD EPYC).", "PBEsol single points in our DFT code, with a search for lower electronic states (96 atoms): 115 s on 8 vCPUs (Intel Xeon).", "the phases, bands and saddle relaxed again in LDA, in our DFT code, with steps from PET-MAD (96 atoms): 1,321 s on 8 vCPUs (Intel Xeon).", "LDA single points in our DFT code, with a search for lower electronic states (96 atoms): 106 s on 8 vCPUs (Intel Xeon).", "HSE06 single points in our DFT code, with a search for lower electronic states (96 atoms): 1,549 s on 16 vCPUs (AMD EPYC)."]}